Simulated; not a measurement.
{"formula": "TmMoO4F", "space_group": "C2/m", "property": "point defect", "of": {"defect": "F vacancy"}, "method": {"name": "HSE06 supercell at one k-point, with the atoms held where r²SCAN left them after a search in PBEsol, and corrected for its size", "program": "VASP 6.6.1, with our DFT code for the band gap and the permittivities, and pydefect 0.10.1 for the correction", "known_error": "Seven anion vacancies' levels were 0.5 eV from measured ones on average."}, "notes": ["Charges from +1 to −1 were calculated, in a supercell of 56 atoms whose images lie 9.7 Å apart. There, at one mean-value k-point, away from Γ, VASP relaxed five defect structures with PBEsol, and then, with r²SCAN, the best at each charge that the defect held. A relaxation stops, often at its first step in the second functional, once it is predicted to gain under 4 meV more in the first or 8 meV in the second, and that gain is counted. One that runs out of steps may have up to 50 meV left. The size correction (after Kumagai and Oba) uses a static permittivity of 7.5 to 9.8 by axis.", "Only the nearest neighbours are listed, so longer bonds may be left out.", "In such a compound of Mo, HSE06's gap may be too wide as well as too narrow, and the levels' depths err with it.", "The remaining notes are on the crystal's structure and ground state.", "Tm is calculated as trivalent, with its 4f electrons held in the core, so their moment and levels are left out. Its PAW file is pslibrary's, regenerated with an added f projector that was set by agreement with VASP.", "Tm's empty 4f level may really lie below the conduction band, and narrow the gap.", "The gap in r²SCAN is usually too narrow, unless a real 4f level lies inside it."], "caution": "The crystal's structure or ground state is in some doubt; see the notes after the results.", "values": {"host_band_gap_eV": 5.22, "stable_charges": [1, 0], "further_charges_may_be_stable": true, "transition_levels": [{"charges": "+1/0", "above_valence_band_eV": 4.39, "below_conduction_band_eV": 0.83}]}, "structure": {"cell": {"a": 9.344, "b": 7.185, "c": 6.868, "beta": 108.5}, "sites": [["Tm", "4i", 0.2017, 0, 0.1052], ["Mo", "4i", 0.3475, 0, 0.7195], ["O", "4i", 0.2605, 0, 0.4548], ["O", "4i", 0.4563, 0, 0.2215], ["O", "8j", 0.2094, 0.3082, 0.158], ["F", "4i", 0.0128, 0, 0.8287]], "relaxed_in": "r²SCAN", "starting_structure": "a calculated one from the Open Quantum Materials Database"}, "ground_state": {"method": "r²SCAN", "program": "our DFT code", "energy_above_hull_meV_per_atom": 28, "magnetic_order_without_4f_moments": "none"}, "notes_on_the_results": {"notes": ["VASP then ran HSE06 on two of the defect's structures and on the perfect cell, with the atoms held. Those are the states that were stable in r²SCAN or might become so, and the hybrid hasn't tested any other charge. The valence-band top is the perfect cell's highest level, moved by r²SCAN's step from its k-point to the true top, and the gap of 5.2 eV is HSE06's by our DFT code. The 4f electrons of Tm are held in the core, so any band edge, level or trapping that they would bring is left out.", "As the Fermi level rises through the gap, the defect's charge goes from +1 to 0. (+1/0) lies 4.39 eV above the valence-band top and 0.83 eV below the conduction-band bottom. No negative state was found to be stable in the gap (but no starting structure put a second electron into the first one's distortion).", "Counting from the valence-band top, the study from r²SCAN's energies, in the same gap, has (+1/0) at 3.56 eV. That study's energy at a charge of 0 isn't plain r²SCAN's, whose self-interaction tends to spread a carrier. The trapped electron's energy is taken from its orbital, as calculated in the same structure without that carrier.", "At a charge of +1, one F atom nearby moves 1.2 Å, to lie between two empty sites, and then has 2 Tm at 2.12 Å. At a charge of 0, with one unpaired electron and 84% of the atoms' spin on one Mo, one F atom nearby moves 1.1 Å, to lie between two empty sites, and then has 2 Tm at 2.10 to 2.14 Å.", "With self-interaction taken out, the study in r²SCAN traps an electron 1.66 eV from the conduction-band bottom, at a charge of 0. Methods can differ by half an eV or more on such a carrier, even on one structure.", "The remaining notes are on the crystal's structure and ground state.", "The crystal lies 28 meV per atom above another structure of this formula, one from the Materials Project in space group P2_1/c."]}, "run_times": {"this_property": ["Our DFT code, r²SCAN single point (14 atoms, 48 k-points): 11 s on 4 vCPUs (Intel Xeon).", "Our DFT code, HSE06 single point with band energies (14 atoms, 30 k-points, bands at 3 k-points): 58 s on 16 vCPUs (Intel Xeon).", "Our DFT code, r²SCAN single point with band energies (14 atoms, 105 k-points, bands at 4 k-points): 32 s on 4 vCPUs (Intel Xeon).", "Our DFT code, r²SCAN DFPT Γ-point phonons, permittivity and Born charges with their ground state (14 atoms, 48 k-points): 4.7 min on 16 vCPUs (AMD EPYC).", "pydefect, finite-size charge corrections, 10 runs: 2 to 4 s each on 4 vCPUs (AMD EPYC), summing to 27 s.", "Its runs, timed or not, include those on the perfect crystal, and the semilocal search for the defect's structures."]}}